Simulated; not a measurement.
{"material": "amorphous La₀.₉Sn₀.₁O₁.₅₅ on GaN", "family": "amorphous insulators on GaN and silicon carbide", "design": {"channel": "GaN", "host": "La", "guest": "Sn", "share": 0.1, "nitrogen": 0}, "what": "one periodic stack of partly crystallised La₀.₉Sn₀.₁O₁.₅₅ and GaN(0001), with two interfaces", "formula": "Ga120La34Sn4H18N120O68", "method": "Quenched from the melt with the learned potential PET-MAD, and partly relaxed in r²SCAN with the channel's inner planes held. The barriers use this stack's line-up, HSE06 edges for the channel, and dielectric-dependent PBE0 edges for the vibrating glass. The channel is two mirrored halves, whose backs are capped with hydrogen and face each other across a gap.", "check_against_measurements": {"summary": "Barriers for holes were compared with 18 photoemission values from three groups, mostly of simple oxides on GaN. A change of insulator within one group's values was 0.63 eV off, against 1.03 eV for predicting no change, but among the metal oxides alone it was hardly better than predicting no change. Barriers for electrons failed the same check (1.6 eV off, no better than no change), and oxynitrides, the interface's own dipole and the other properties are unchecked.", "properties": {"barrier for holes": {"bar": "missed, with an error in a change of 0.63 eV, where 0.5 was allowed and predicting no change gives 1.03", "least_change_taken_as_resolved": "0.65 eV"}}, "failed": {"barrier for electrons": "an error in a change of 1.63 eV, against a bar of 0.50 and 1.60 for predicting no change"}}, "known_limit": "Against 12 measured cases on GaN and SiC, ten of this method's conduction edges were within about 0.8 eV, as often high as low. MgO's was about 3 eV too low, and that of an oxide of Al and Ti 1.5 eV too high. So a change in the barrier for electrons between insulators was no better than predicting none.", "caveats": ["By our own rule, a cell is partly crystallised if its cations' strongest Bragg peak is over half a perfect crystal's. Glassy ones have 0.15 to 0.4 of it, and some lie between.", "The hybrid's gaps of these glasses can miss those of real films by about 2 eV either way. Silica's is 9.9 eV against a measured 8.9 (Afanas'ev and Stesmans, 2000), and MgO's barriers on GaN are 2.3 eV for holes and 0.1 for electrons, against a measured 1.2 and 2.8 (Supardan and colleagues, 2019)."], "against_photoemission": "This very pair wasn't compared. In the check's La₂O₃ on GaN, the barrier for holes is 0.97 eV below one group's measured value. This design may miss by another amount.", "quench_ps": 13.8, "partly_crystallised": true, "strongest_bragg_peak_of_the_cations": 0.531, "barriers_ev": {"electrons": 1.603, "holes": 0.034}, "r2scan_gap_at_one_k_point_ev": 1.69, "largest_force_left_ev_angstrom": 0.354, "structure_from_learned_potential": {"lattice_angstrom": [[9.567, 5.524, 0.0], [-9.567, 5.524, 0.0], [0.0, 0.0, 47.368]], "sites_fractional": [["Ga", 0.9932, 0.4897, 0.592], ["Ga", 0.1675, 0.8363, 0.5891], ["Ga", 0.0028, 0.9976, 0.5948], ["Ga", 0.1744, 0.343, 0.5926], ["Ga", 0.3369, 0.6722, 0.5899], ["Ga", 0.3354, 0.1731, 0.595], ["Ga", 0.5054, 0.5051, 0.593], ["Ga", 0.6753, 0.8316, 0.5899], ["Ga", 0.5003, 0.0046, 0.5819], ["Ga", 0.6665, 0.334, 0.5955], ["Ga", 0.8403, 0.6625, 0.5915], ["Ga", 0.8379, 0.1637, 0.5952], ["N", 0.1637, 0.6627, 0.5789], ["N", 0.3352, 0.0081, 0.5774], ["N", 0.1677, 0.1696, 0.5807], ["N", 0.3397, 0.5059, 0.5784], ["N", 0.5064, 0.8386, 0.5775], ["N", 0.5022, 0.3358, 0.5801], ["N", 0.6721, 0.6642, 0.5781], ["N", 0.8398, 0.0023, 0.5791], ["N", 0.6727, 0.1695, 0.58], ["N", 0.8303, 0.492, 0.5782], ["N", 0.0003, 0.8352, 0.5778], ["N", 0.0012, 0.3278, 0.5792], ["Ga", 0.1652, 0.6651, 0.5373], ["Ga", 0.3311, 0.0017, 0.5359], ["Ga", 0.1663, 0.1666, 0.5386], ["Ga", 0.3342, 0.4996, 0.5372], ["Ga", 0.501, 0.8319, 0.5357], ["Ga", 0.5005, 0.3335, 0.5385], ["Ga", 0.6672, 0.6652, 0.5372], ["Ga", 0.8356, 0.0015, 0.5379], ["Ga", 0.6716, 0.1712, 0.5372], ["Ga", 0.8327, 0.4989, 0.5375], ["Ga", 0.9986, 0.834, 0.5371], ["Ga", 0.0004, 0.3323, 0.5378], ["N", 0.0, 0.5, 0.524], ["N", 0.1667, 0.8333, 0.524], ["N", 0.0, 0.0, 0.524], ["N", 0.1667, 0.3333, 0.524], ["N", 0.3333, 0.6667, 0.524], ["N", 0.3333, 0.1667, 0.524], ["N", 0.5, 0.5, 0.524], ["N", 0.6667, 0.8333, 0.524], ["N", 0.5, 0.0, 0.524], ["N", 0.6667, 0.3333, 0.524], ["N", 0.8333, 0.6667, 0.524], ["N", 0.8333, 0.1667, 0.524], ["Ga", 0.0, 0.5, 0.4827], ["Ga", 0.1667, 0.8333, 0.4827], ["Ga", 0.0, 0.0, 0.4827], ["Ga", 0.1667, 0.3333, 0.4827], ["Ga", 0.3333, 0.6667, 0.4827], ["Ga", 0.3333, 0.1667, 0.4827], ["Ga", 0.5, 0.5, 0.4827], ["Ga", 0.6667, 0.8333, 0.4827], ["Ga", 0.5, 0.0, 0.4827], ["Ga", 0.6667, 0.3333, 0.4827], ["Ga", 0.8333, 0.6667, 0.4827], ["Ga", 0.8333, 0.1667, 0.4827], ["N", 0.1667, 0.6667, 0.4692], ["N", 0.3333, 1.0, 0.4692], ["N", 0.1667, 0.1667, 0.4692], ["N", 0.3333, 0.5, 0.4692], ["N", 0.5, 0.8333, 0.4692], ["N", 0.5, 0.3333, 0.4692], ["N", 0.6667, 0.6667, 0.4692], ["N", 0.8333, 1.0, 0.4692], ["N", 0.6667, 0.1667, 0.4692], ["N", 0.8333, 0.5, 0.4692], ["N", 0.0, 0.8333, 0.4692], ["N", 1.0, 0.3333, 0.4692], ["Ga", 0.1667, 0.6667, 0.4278], ["Ga", 0.3333, 1.0, 0.4278], ["Ga", 0.1667, 0.1667, 0.4278], ["Ga", 0.3333, 0.5, 0.4278], ["Ga", 0.5, 0.8333, 0.4278], ["Ga", 0.5, 0.3333, 0.4278], ["Ga", 0.6667, 0.6667, 0.4278], ["Ga", 0.8333, 1.0, 0.4278], ["Ga", 0.6667, 0.1667, 0.4278], ["Ga", 0.8333, 0.5, 0.4278], ["Ga", 0.0, 0.8333, 0.4278], ["Ga", 1.0, 0.3333, 0.4278], ["N", 0.0, 0.5, 0.4143], ["N", 0.1667, 0.8333, 0.4143], ["N", 0.0, 0.0, 0.4143], ["N", 0.1667, 0.3333, 0.4143], ["N", 0.3333, 0.6667, 0.4143], ["N", 0.3333, 0.1667, 0.4143], ["N", 0.5, 0.5, 0.4143], ["N", 0.6667, 0.8333, 0.4143], ["N", 0.5, 0.0, 0.4143], ["N", 0.6667, 0.3333, 0.4143], ["N", 0.8333, 0.6667, 0.4143], ["N", 0.8333, 0.1667, 0.4143], ["Ga", 0.0, 0.5, 0.373], ["Ga", 0.1667, 0.8333, 0.373], ["Ga", 0.0, 0.0, 0.373], ["Ga", 0.1667, 0.3333, 0.373], ["Ga", 0.3333, 0.6667, 0.373], ["Ga", 0.3333, 0.1667, 0.373], ["Ga", 0.5, 0.5, 0.373], ["Ga", 0.6667, 0.8333, 0.373], ["Ga", 0.5, 0.0, 0.373], ["Ga", 0.6667, 0.3333, 0.373], ["Ga", 0.8333, 0.6667, 0.373], ["Ga", 0.8333, 0.1667, 0.373], ["N", 0.1667, 0.6667, 0.3595], ["N", 0.3333, 1.0, 0.3595], ["N", 0.1667, 0.1667, 0.3595], ["N", 0.3333, 0.5, 0.3595], ["N", 0.5, 0.8333, 0.3595], ["N", 0.5, 0.3333, 0.3595], ["N", 0.6667, 0.6667, 0.3595], ["N", 0.8333, 1.0, 0.3595], ["N", 0.6667, 0.1667, 0.3595], ["N", 0.8333, 0.5, 0.3595], ["N", 0.0, 0.8333, 0.3595], ["N", 1.0, 0.3333, 0.3595], ["H", 0.3333, 1.0, 0.338], ["H", 0.1667, 0.1667, 0.338], ["H", 0.3333, 0.5, 0.338], ["H", 0.5, 0.8333, 0.338], ["H", 0.6667, 0.6667, 0.338], ["H", 0.6667, 0.1667, 0.338], ["H", 0.8333, 0.5, 0.338], ["H", 0.0, 0.8333, 0.338], ["H", 1.0, 0.3333, 0.338], ["Ga", 0.0007, 0.499, 0.0075], ["Ga", 0.167, 0.8353, 0.9998], ["Ga", 0.9975, 0.992, 0.998], ["Ga", 0.1698, 0.332, 0.998], ["Ga", 0.332, 0.6637, 0.999], ["Ga", 0.3337, 0.1647, 0.0073], ["Ga", 0.4979, 0.4938, 0.9991], ["Ga", 0.667, 0.8305, 0.0069], ["Ga", 0.5019, 0.9988, 0.9995], ["Ga", 0.6677, 0.333, 0.999], ["Ga", 0.8407, 0.6678, 0.9994], ["Ga", 0.839, 0.1661, 0.9995], ["N", 0.1679, 0.6684, 0.0136], ["N", 0.3359, 0.9982, 0.0143], ["N", 0.1634, 0.1619, 0.0128], ["N", 0.3339, 0.4987, 0.0132], ["N", 0.4989, 0.8302, 0.0136], ["N", 0.5019, 0.331, 0.0145], ["N", 0.6684, 0.6624, 0.0126], ["N", 0.8352, 0.9979, 0.0138], ["N", 0.6704, 0.1663, 0.0128], ["N", 0.8329, 0.4986, 0.0142], ["N", 0.0017, 0.8327, 0.0143], ["N", 0.0045, 0.3329, 0.0138], ["Ga", 0.1684, 0.6686, 0.0555], ["Ga", 0.3337, 0.9985, 0.0558], ["Ga", 0.1645, 0.166, 0.0551], ["Ga", 0.3333, 0.4997, 0.0543], ["Ga", 0.4985, 0.833, 0.0555], ["Ga", 0.5018, 0.3345, 0.0558], ["Ga", 0.6669, 0.6645, 0.0552], ["Ga", 0.8352, 0.0012, 0.0555], ["Ga", 0.6673, 0.1669, 0.0542], ["Ga", 0.8318, 0.4998, 0.0557], ["Ga", 0.0003, 0.8336, 0.0549], ["Ga", 0.0008, 0.3318, 0.0555], ["N", 0.0, 0.5, 0.0683], ["N", 0.1667, 0.8333, 0.0683], ["N", 0.0, 0.0, 0.0683], ["N", 0.1667, 0.3333, 0.0683], ["N", 0.3333, 0.6667, 0.0683], ["N", 0.3333, 0.1667, 0.0683], ["N", 0.5, 0.5, 0.0683], ["N", 0.6667, 0.8333, 0.0683], ["N", 0.5, 0.0, 0.0683], ["N", 0.6667, 0.3333, 0.0683], ["N", 0.8333, 0.6667, 0.0683], ["N", 0.8333, 0.1667, 0.0683], ["Ga", 0.0, 0.5, 0.1097], ["Ga", 0.1667, 0.8333, 0.1097], ["Ga", 0.0, 0.0, 0.1097], ["Ga", 0.1667, 0.3333, 0.1097], ["Ga", 0.3333, 0.6667, 0.1097], ["Ga", 0.3333, 0.1667, 0.1097], ["Ga", 0.5, 0.5, 0.1097], ["Ga", 0.6667, 0.8333, 0.1097], ["Ga", 0.5, 0.0, 0.1097], ["Ga", 0.6667, 0.3333, 0.1097], ["Ga", 0.8333, 0.6667, 0.1097], ["Ga", 0.8333, 0.1667, 0.1097], ["N", 0.1667, 0.6667, 0.1232], ["N", 0.3333, 1.0, 0.1232], ["N", 0.1667, 0.1667, 0.1232], ["N", 0.3333, 0.5, 0.1232], ["N", 0.5, 0.8333, 0.1232], ["N", 0.5, 0.3333, 0.1232], ["N", 0.6667, 0.6667, 0.1232], ["N", 0.8333, 1.0, 0.1232], ["N", 0.6667, 0.1667, 0.1232], ["N", 0.8333, 0.5, 0.1232], ["N", 0.0, 0.8333, 0.1232], ["N", 1.0, 0.3333, 0.1232], ["Ga", 0.1667, 0.6667, 0.1645], ["Ga", 0.3333, 1.0, 0.1645], ["Ga", 0.1667, 0.1667, 0.1645], ["Ga", 0.3333, 0.5, 0.1645], ["Ga", 0.5, 0.8333, 0.1645], ["Ga", 0.5, 0.3333, 0.1645], ["Ga", 0.6667, 0.6667, 0.1645], ["Ga", 0.8333, 1.0, 0.1645], ["Ga", 0.6667, 0.1667, 0.1645], ["Ga", 0.8333, 0.5, 0.1645], ["Ga", 0.0, 0.8333, 0.1645], ["Ga", 1.0, 0.3333, 0.1645], ["N", 0.0, 0.5, 0.178], ["N", 0.1667, 0.8333, 0.178], ["N", 0.0, 0.0, 0.178], ["N", 0.1667, 0.3333, 0.178], ["N", 0.3333, 0.6667, 0.178], ["N", 0.3333, 0.1667, 0.178], ["N", 0.5, 0.5, 0.178], ["N", 0.6667, 0.8333, 0.178], ["N", 0.5, 0.0, 0.178], ["N", 0.6667, 0.3333, 0.178], ["N", 0.8333, 0.6667, 0.178], ["N", 0.8333, 0.1667, 0.178], ["Ga", 0.0, 0.5, 0.2193], ["Ga", 0.1667, 0.8333, 0.2193], ["Ga", 0.0, 0.0, 0.2193], ["Ga", 0.1667, 0.3333, 0.2193], ["Ga", 0.3333, 0.6667, 0.2193], ["Ga", 0.3333, 0.1667, 0.2193], ["Ga", 0.5, 0.5, 0.2193], ["Ga", 0.6667, 0.8333, 0.2193], ["Ga", 0.5, 0.0, 0.2193], ["Ga", 0.6667, 0.3333, 0.2193], ["Ga", 0.8333, 0.6667, 0.2193], ["Ga", 0.8333, 0.1667, 0.2193], ["N", 0.1667, 0.6667, 0.2328], ["N", 0.3333, 1.0, 0.2328], ["N", 0.1667, 0.1667, 0.2328], ["N", 0.3333, 0.5, 0.2328], ["N", 0.5, 0.8333, 0.2328], ["N", 0.5, 0.3333, 0.2328], ["N", 0.6667, 0.6667, 0.2328], ["N", 0.8333, 1.0, 0.2328], ["N", 0.6667, 0.1667, 0.2328], ["N", 0.8333, 0.5, 0.2328], ["N", 0.0, 0.8333, 0.2328], ["N", 1.0, 0.3333, 0.2328], ["H", 0.3333, 1.0, 0.2544], ["H", 0.1667, 0.1667, 0.2544], ["H", 0.3333, 0.5, 0.2544], ["H", 0.5, 0.8333, 0.2544], ["H", 0.6667, 0.6667, 0.2544], ["H", 0.6667, 0.1667, 0.2544], ["H", 0.8333, 0.5, 0.2544], ["H", 0.0, 0.8333, 0.2544], ["H", 1.0, 0.3333, 0.2544], ["La", 0.9164, 0.1152, 0.7476], ["Sn", 0.3576, 0.5555, 0.652], ["O", 0.9465, 0.568, 0.854], ["O", 0.0021, 0.9894, 0.6345], ["O", 0.8085, 0.0954, 0.902], ["La", 0.0721, 0.1902, 0.6601], ["O", 0.5054, 0.3922, 0.8905], ["O", 0.521, 0.0339, 0.8998], ["O", 0.8665, 0.2414, 0.8424], ["La", 0.2241, 0.9929, 0.6649], ["O", 0.2261, 0.2035, 0.7863], ["O", 0.6765, 0.0805, 0.7497], ["O", 0.3003, 0.6644, 0.8921], ["Sn", 0.6268, 0.2182, 0.7363], ["La", 0.9055, 0.6316, 0.7208], ["O", 0.9722, 0.4545, 0.6304], ["O", 0.4459, 0.4293, 0.7486], ["O", 0.1962, 0.6905, 0.8204], ["O", 0.0447, 0.6672, 0.7674], ["O", 0.0308, 0.9938, 0.7454], ["O", 0.4907, 0.465, 0.9618], ["O", 0.3306, 0.1875, 0.6336], ["O", 0.8679, 0.6504, 0.6291], ["La", 0.3036, 0.4449, 0.7843], ["O", 0.3103, 0.9463, 0.7389], ["O", 0.4965, 0.9907, 0.9615], ["O", 0.3157, 0.6646, 0.9609], ["O", 0.6765, 0.8242, 0.6283], ["La", 0.1448, 0.4605, 0.7156], ["La", 0.3819, 0.8237, 0.8505], ["La", 0.2757, 0.1436, 0.7412], ["La", 0.0241, 0.1379, 0.8308], ["O", 0.753, 0.6829, 0.7506], ["La", 0.6467, 0.4695, 0.779], ["O", 0.1964, 0.387, 0.6322], ["La", 0.6907, 0.4511, 0.8503], ["O", 0.4518, 0.6924, 0.7999], ["O", 0.5048, 0.5213, 0.6326], ["La", 0.9723, 0.8236, 0.7812], ["O", 0.8853, 0.9247, 0.8551], ["La", 0.0014, 0.482, 0.8113], ["O", 0.6487, 0.3099, 0.6342], ["La", 0.6745, 0.7921, 0.8182], ["O", 0.1738, 0.3221, 0.9601], ["O", 0.6339, 0.9672, 0.8483], ["La", 0.0256, 0.1558, 0.9271], ["O", 0.5065, 0.2111, 0.7682], ["La", 0.0392, 0.5008, 0.8901], ["O", 0.38, 0.4673, 0.6865], ["La", 0.7078, 0.8398, 0.8914], ["La", 0.6723, 0.1275, 0.805], ["O", 0.2677, 0.6305, 0.6805], ["O", 0.9807, 0.5063, 0.6929], ["O", 0.9657, 0.234, 0.6974], ["O", 0.1777, 0.8617, 0.9619], ["La", 0.3646, 0.1405, 0.8906], ["La", 0.3015, 0.7824, 0.7781], ["Sn", 0.0131, 0.8254, 0.9359], ["La", 0.6873, 0.1702, 0.9371], ["O", 0.571, 0.2013, 0.8498], ["O", 0.8426, 0.0311, 0.7946], ["La", 0.6749, 0.527, 0.9297], ["La", 0.5824, 0.9402, 0.6472], ["O", 0.6926, 0.5704, 0.691], ["O", 0.5783, 0.6739, 0.9232], ["O", 0.0179, 0.7884, 0.6823], ["O", 0.3651, 0.7074, 0.6283], ["O", 0.9766, 0.9654, 0.9599], ["O", 0.1609, 0.3629, 0.8993], ["La", 0.5012, 0.3498, 0.6663], ["O", 0.2728, 0.9439, 0.8627], ["O", 0.6765, 0.3479, 0.961], ["O", 0.866, 0.6674, 0.9615], ["O", 0.2533, 0.2006, 0.8558], ["O", 0.2354, 0.1743, 0.6921], ["O", 0.5741, 0.6664, 0.858], ["Sn", 0.7066, 0.1513, 0.8718], ["O", 0.3918, 0.9295, 0.6702], ["La", 0.1032, 0.661, 0.6526], ["O", 0.4855, 0.4052, 0.8197], ["La", 0.5573, 0.6275, 0.7211], ["O", 0.0743, 0.3491, 0.7605], ["O", 0.0999, 0.9521, 0.8182], ["La", 0.8085, 0.7634, 0.6577], ["O", 0.7763, 0.3369, 0.8956], ["O", 0.7569, 0.3746, 0.8071], ["O", 0.1349, 0.0013, 0.9113], ["O", 0.5873, 0.2101, 0.6958], ["La", 0.3451, 0.1322, 0.8172], ["La", 0.3471, 0.5133, 0.9317], ["O", 0.1691, 0.3988, 0.8268], ["La", 0.4166, 0.8541, 0.7114], ["O", 0.7899, 0.6619, 0.8132], ["La", 0.8183, 0.3154, 0.6654], ["O", 0.1894, 0.8597, 0.6264], ["O", 0.8641, 0.1665, 0.9619], ["O", 0.7701, 0.4127, 0.7418], ["O", 0.8578, 0.7528, 0.9054], ["O", 0.0782, 0.7029, 0.9134], ["La", 0.3258, 0.8302, 0.9285], ["O", 0.8227, 0.1441, 0.6349], ["La", 0.3582, 0.4489, 0.8593], ["La", 0.0273, 0.825, 0.8623], ["O", 0.341, 0.6473, 0.7404], ["O", 0.6025, 0.8397, 0.6878], ["O", 0.4344, 0.9711, 0.8075]]}, "structure_after_r2scan": {"lattice_angstrom": [[9.567, 5.524, 0.0], [-9.567, 5.524, 0.0], [0.0, 0.0, 47.368]], "sites_fractional": [["Ga", 0.9918, 0.488, 0.5922], ["Ga", 0.1689, 0.8382, 0.592], ["Ga", 0.0015, 0.9999, 0.5957], ["Ga", 0.1683, 0.3359, 0.5917], ["Ga", 0.3338, 0.6696, 0.5894], ["Ga", 0.3335, 0.17, 0.5967], ["Ga", 0.5018, 0.5025, 0.5922], ["Ga", 0.6743, 0.8297, 0.5901], ["Ga", 0.5002, 0.0046, 0.5822], ["Ga", 0.6667, 0.3347, 0.5949], ["Ga", 0.839, 0.664, 0.5927], ["Ga", 0.8307, 0.1597, 0.595], ["N", 0.1617, 0.6637, 0.5792], ["N", 0.3341, 0.0066, 0.578], ["N", 0.1679, 0.167, 0.5804], ["N", 0.3348, 0.5024, 0.5779], ["N", 0.505, 0.8373, 0.5776], ["N", 0.4993, 0.3327, 0.5801], ["N", 0.6705, 0.6624, 0.5779], ["N", 0.8376, 0.0005, 0.5789], ["N", 0.6705, 0.1703, 0.5788], ["N", 0.8308, 0.495, 0.5783], ["N", 0.002, 0.8367, 0.5789], ["N", 0.9966, 0.3248, 0.5789], ["Ga", 0.1644, 0.6657, 0.5379], ["Ga", 0.3303, 0.0015, 0.5367], ["Ga", 0.1665, 0.1658, 0.5389], ["Ga", 0.3335, 0.4991, 0.5372], ["Ga", 0.5011, 0.8321, 0.5361], ["Ga", 0.4997, 0.3326, 0.5389], ["Ga", 0.6674, 0.665, 0.5374], ["Ga", 0.8357, 0.0014, 0.5382], ["Ga", 0.6712, 0.1712, 0.5372], ["Ga", 0.8326, 0.4995, 0.5378], ["Ga", 0.9992, 0.8343, 0.5382], ["Ga", 0.9996, 0.332, 0.538], ["N", 0.0, 0.5, 0.524], ["N", 0.1667, 0.8333, 0.524], ["N", 0.0, 0.0, 0.524], ["N", 0.1667, 0.3333, 0.524], ["N", 0.3333, 0.6667, 0.524], ["N", 0.3333, 0.1667, 0.524], ["N", 0.5, 0.5, 0.524], ["N", 0.6667, 0.8333, 0.524], ["N", 0.5, 0.0, 0.524], ["N", 0.6667, 0.3333, 0.524], ["N", 0.8333, 0.6667, 0.524], ["N", 0.8333, 0.1667, 0.524], ["Ga", 0.0, 0.5, 0.4827], ["Ga", 0.1667, 0.8333, 0.4827], ["Ga", 0.0, 0.0, 0.4827], ["Ga", 0.1667, 0.3333, 0.4827], ["Ga", 0.3333, 0.6667, 0.4827], ["Ga", 0.3333, 0.1667, 0.4827], ["Ga", 0.5, 0.5, 0.4827], ["Ga", 0.6667, 0.8333, 0.4827], ["Ga", 0.5, 0.0, 0.4827], ["Ga", 0.6667, 0.3333, 0.4827], ["Ga", 0.8333, 0.6667, 0.4827], ["Ga", 0.8333, 0.1667, 0.4827], ["N", 0.1667, 0.6667, 0.4692], ["N", 0.3333, 1.0, 0.4692], ["N", 0.1667, 0.1667, 0.4692], ["N", 0.3333, 0.5, 0.4692], ["N", 0.5, 0.8333, 0.4692], ["N", 0.5, 0.3333, 0.4692], ["N", 0.6667, 0.6667, 0.4692], ["N", 0.8333, 1.0, 0.4692], ["N", 0.6667, 0.1667, 0.4692], ["N", 0.8333, 0.5, 0.4692], ["N", 0.0, 0.8333, 0.4692], ["N", 1.0, 0.3333, 0.4692], ["Ga", 0.1667, 0.6667, 0.4278], ["Ga", 0.3333, 1.0, 0.4278], ["Ga", 0.1667, 0.1667, 0.4278], ["Ga", 0.3333, 0.5, 0.4278], ["Ga", 0.5, 0.8333, 0.4278], ["Ga", 0.5, 0.3333, 0.4278], ["Ga", 0.6667, 0.6667, 0.4278], ["Ga", 0.8333, 1.0, 0.4278], ["Ga", 0.6667, 0.1667, 0.4278], ["Ga", 0.8333, 0.5, 0.4278], ["Ga", 0.0, 0.8333, 0.4278], ["Ga", 1.0, 0.3333, 0.4278], ["N", 0.0, 0.5, 0.4143], ["N", 0.1667, 0.8333, 0.4143], ["N", 0.0, 0.0, 0.4143], ["N", 0.1667, 0.3333, 0.4143], ["N", 0.3333, 0.6667, 0.4143], ["N", 0.3333, 0.1667, 0.4143], ["N", 0.5, 0.5, 0.4143], ["N", 0.6667, 0.8333, 0.4143], ["N", 0.5, 0.0, 0.4143], ["N", 0.6667, 0.3333, 0.4143], ["N", 0.8333, 0.6667, 0.4143], ["N", 0.8333, 0.1667, 0.4143], ["Ga", 0.0, 0.5, 0.373], ["Ga", 0.1667, 0.8333, 0.373], ["Ga", 0.0, 0.0, 0.373], ["Ga", 0.1667, 0.3333, 0.373], ["Ga", 0.3333, 0.6667, 0.373], ["Ga", 0.3333, 0.1667, 0.373], ["Ga", 0.5, 0.5, 0.373], ["Ga", 0.6667, 0.8333, 0.373], ["Ga", 0.5, 0.0, 0.373], ["Ga", 0.6667, 0.3333, 0.373], ["Ga", 0.8333, 0.6667, 0.373], ["Ga", 0.8333, 0.1667, 0.373], ["N", 0.1667, 0.6667, 0.3595], ["N", 0.3333, 1.0, 0.3595], ["N", 0.1667, 0.1667, 0.3595], ["N", 0.3333, 0.5, 0.3595], ["N", 0.5, 0.8333, 0.3595], ["N", 0.5, 0.3333, 0.3595], ["N", 0.6667, 0.6667, 0.3595], ["N", 0.8333, 1.0, 0.3595], ["N", 0.6667, 0.1667, 0.3595], ["N", 0.8333, 0.5, 0.3595], ["N", 0.0, 0.8333, 0.3595], ["N", 1.0, 0.3333, 0.3595], ["H", 0.3333, 1.0, 0.338], ["H", 0.1667, 0.1667, 0.338], ["H", 0.3333, 0.5, 0.338], ["H", 0.5, 0.8333, 0.338], ["H", 0.6667, 0.6667, 0.338], ["H", 0.6667, 0.1667, 0.338], ["H", 0.8333, 0.5, 0.338], ["H", 0.0, 0.8333, 0.338], ["H", 1.0, 0.3333, 0.338], ["Ga", 0.9996, 0.5003, 0.0066], ["Ga", 0.164, 0.8369, 0.9989], ["Ga", 0.9941, 0.9916, 0.9978], ["Ga", 0.1672, 0.3313, 0.9979], ["Ga", 0.3287, 0.6642, 0.9984], ["Ga", 0.3323, 0.1655, 0.0062], ["Ga", 0.4946, 0.4935, 0.999], ["Ga", 0.6662, 0.8315, 0.0055], ["Ga", 0.4984, 0.9977, 0.9992], ["Ga", 0.6655, 0.3342, 0.9991], ["Ga", 0.8383, 0.6679, 0.9989], ["Ga", 0.8355, 0.1667, 0.9992], ["N", 0.1658, 0.6703, 0.0136], ["N", 0.3332, 0.9986, 0.0142], ["N", 0.1617, 0.1612, 0.0129], ["N", 0.3308, 0.4991, 0.0132], ["N", 0.4974, 0.8295, 0.0134], ["N", 0.4996, 0.3314, 0.0148], ["N", 0.6662, 0.6629, 0.0125], ["N", 0.8329, 0.9992, 0.0139], ["N", 0.667, 0.1661, 0.0129], ["N", 0.832, 0.4994, 0.0142], ["N", 0.9988, 0.8327, 0.0143], ["N", 0.0021, 0.3337, 0.0137], ["Ga", 0.1681, 0.6689, 0.055], ["Ga", 0.3334, 0.9987, 0.0553], ["Ga", 0.1644, 0.1658, 0.0547], ["Ga", 0.3328, 0.4999, 0.054], ["Ga", 0.4985, 0.8328, 0.0549], ["Ga", 0.5012, 0.3341, 0.0555], ["Ga", 0.6667, 0.6648, 0.0546], ["Ga", 0.8347, 0.0011, 0.0551], ["Ga", 0.6667, 0.1668, 0.0539], ["Ga", 0.8318, 0.5, 0.0553], ["Ga", 1.0, 0.8335, 0.0545], ["Ga", 0.0005, 0.3321, 0.0551], ["N", 0.0, 0.5, 0.0683], ["N", 0.1667, 0.8333, 0.0683], ["N", 0.0, 0.0, 0.0683], ["N", 0.1667, 0.3333, 0.0683], ["N", 0.3333, 0.6667, 0.0683], ["N", 0.3333, 0.1667, 0.0683], ["N", 0.5, 0.5, 0.0683], ["N", 0.6667, 0.8333, 0.0683], ["N", 0.5, 0.0, 0.0683], ["N", 0.6667, 0.3333, 0.0683], ["N", 0.8333, 0.6667, 0.0683], ["N", 0.8333, 0.1667, 0.0683], ["Ga", 0.0, 0.5, 0.1097], ["Ga", 0.1667, 0.8333, 0.1097], ["Ga", 0.0, 0.0, 0.1097], ["Ga", 0.1667, 0.3333, 0.1097], ["Ga", 0.3333, 0.6667, 0.1097], ["Ga", 0.3333, 0.1667, 0.1097], ["Ga", 0.5, 0.5, 0.1097], ["Ga", 0.6667, 0.8333, 0.1097], ["Ga", 0.5, 0.0, 0.1097], ["Ga", 0.6667, 0.3333, 0.1097], ["Ga", 0.8333, 0.6667, 0.1097], ["Ga", 0.8333, 0.1667, 0.1097], ["N", 0.1667, 0.6667, 0.1232], ["N", 0.3333, 1.0, 0.1232], ["N", 0.1667, 0.1667, 0.1232], ["N", 0.3333, 0.5, 0.1232], ["N", 0.5, 0.8333, 0.1232], ["N", 0.5, 0.3333, 0.1232], ["N", 0.6667, 0.6667, 0.1232], ["N", 0.8333, 1.0, 0.1232], ["N", 0.6667, 0.1667, 0.1232], ["N", 0.8333, 0.5, 0.1232], ["N", 0.0, 0.8333, 0.1232], ["N", 1.0, 0.3333, 0.1232], ["Ga", 0.1667, 0.6667, 0.1645], ["Ga", 0.3333, 1.0, 0.1645], ["Ga", 0.1667, 0.1667, 0.1645], ["Ga", 0.3333, 0.5, 0.1645], ["Ga", 0.5, 0.8333, 0.1645], ["Ga", 0.5, 0.3333, 0.1645], ["Ga", 0.6667, 0.6667, 0.1645], ["Ga", 0.8333, 1.0, 0.1645], ["Ga", 0.6667, 0.1667, 0.1645], ["Ga", 0.8333, 0.5, 0.1645], ["Ga", 0.0, 0.8333, 0.1645], ["Ga", 1.0, 0.3333, 0.1645], ["N", 0.0, 0.5, 0.178], ["N", 0.1667, 0.8333, 0.178], ["N", 0.0, 0.0, 0.178], ["N", 0.1667, 0.3333, 0.178], ["N", 0.3333, 0.6667, 0.178], ["N", 0.3333, 0.1667, 0.178], ["N", 0.5, 0.5, 0.178], ["N", 0.6667, 0.8333, 0.178], ["N", 0.5, 0.0, 0.178], ["N", 0.6667, 0.3333, 0.178], ["N", 0.8333, 0.6667, 0.178], ["N", 0.8333, 0.1667, 0.178], ["Ga", 0.0, 0.5, 0.2193], ["Ga", 0.1667, 0.8333, 0.2193], ["Ga", 0.0, 0.0, 0.2193], ["Ga", 0.1667, 0.3333, 0.2193], ["Ga", 0.3333, 0.6667, 0.2193], ["Ga", 0.3333, 0.1667, 0.2193], ["Ga", 0.5, 0.5, 0.2193], ["Ga", 0.6667, 0.8333, 0.2193], ["Ga", 0.5, 0.0, 0.2193], ["Ga", 0.6667, 0.3333, 0.2193], ["Ga", 0.8333, 0.6667, 0.2193], ["Ga", 0.8333, 0.1667, 0.2193], ["N", 0.1667, 0.6667, 0.2328], ["N", 0.3333, 1.0, 0.2328], ["N", 0.1667, 0.1667, 0.2328], ["N", 0.3333, 0.5, 0.2328], ["N", 0.5, 0.8333, 0.2328], ["N", 0.5, 0.3333, 0.2328], ["N", 0.6667, 0.6667, 0.2328], ["N", 0.8333, 1.0, 0.2328], ["N", 0.6667, 0.1667, 0.2328], ["N", 0.8333, 0.5, 0.2328], ["N", 0.0, 0.8333, 0.2328], ["N", 1.0, 0.3333, 0.2328], ["H", 0.3333, 1.0, 0.2544], ["H", 0.1667, 0.1667, 0.2544], ["H", 0.3333, 0.5, 0.2544], ["H", 0.5, 0.8333, 0.2544], ["H", 0.6667, 0.6667, 0.2544], ["H", 0.6667, 0.1667, 0.2544], ["H", 0.8333, 0.5, 0.2544], ["H", 0.0, 0.8333, 0.2544], ["H", 1.0, 0.3333, 0.2544], ["La", 0.9078, 0.1521, 0.7515], ["Sn", 0.3371, 0.5331, 0.6496], ["O", 0.9178, 0.5667, 0.8558], ["O", 0.9987, 0.0041, 0.6349], ["O", 0.7891, 0.101, 0.9013], ["La", 0.1027, 0.1926, 0.6655], ["O", 0.4694, 0.3941, 0.8946], ["O", 0.5001, 0.0365, 0.9007], ["O", 0.8365, 0.2467, 0.843], ["La", 0.2529, 0.9859, 0.6724], ["O", 0.1789, 0.2183, 0.7892], ["O", 0.6575, 0.0941, 0.7503], ["O", 0.2826, 0.6593, 0.8912], ["Sn", 0.5675, 0.203, 0.7357], ["La", 0.8737, 0.6213, 0.7204], ["O", 0.9679, 0.4526, 0.6301], ["O", 0.3991, 0.4268, 0.7495], ["O", 0.1523, 0.6984, 0.8172], ["O", 0.0345, 0.7193, 0.7597], ["O", 0.0091, 0.022, 0.7442], ["O", 0.4765, 0.4554, 0.9623], ["O", 0.3306, 0.175, 0.6355], ["O", 0.8683, 0.6635, 0.6302], ["La", 0.2805, 0.4636, 0.7882], ["O", 0.3666, 0.0171, 0.7324], ["O", 0.4862, 0.9847, 0.9615], ["O", 0.2994, 0.659, 0.9609], ["O", 0.6726, 0.8132, 0.628], ["La", 0.1319, 0.4843, 0.7176], ["La", 0.351, 0.8153, 0.8474], ["La", 0.2549, 0.1697, 0.7437], ["La", 0.9982, 0.1453, 0.8322], ["O", 0.719, 0.6799, 0.7499], ["La", 0.6171, 0.473, 0.7798], ["O", 0.1809, 0.3629, 0.6306], ["La", 0.6669, 0.4558, 0.8513], ["O", 0.4165, 0.7077, 0.8056], ["O", 0.4895, 0.5074, 0.6309], ["La", 0.9332, 0.842, 0.7789], ["O", 0.8583, 0.9256, 0.8551], ["La", 0.9713, 0.4756, 0.8129], ["O", 0.6555, 0.3175, 0.6333], ["La", 0.6508, 0.7979, 0.8201], ["O", 0.164, 0.314, 0.9604], ["O", 0.6035, 0.9724, 0.8479], ["La", 0.0084, 0.154, 0.9267], ["O", 0.4715, 0.2188, 0.7717], ["La", 0.0149, 0.4967, 0.8908], ["O", 0.3649, 0.4454, 0.6838], ["La", 0.6894, 0.8415, 0.8931], ["La", 0.6389, 0.1329, 0.8053], ["O", 0.2283, 0.5843, 0.6759], ["O", 0.9562, 0.5012, 0.6937], ["O", 0.9862, 0.2493, 0.7004], ["O", 0.169, 0.8694, 0.9615], ["La", 0.3398, 0.1396, 0.8907], ["La", 0.2641, 0.7944, 0.7763], ["Sn", 0.9986, 0.8253, 0.9353], ["La", 0.6706, 0.1694, 0.9374], ["O", 0.5411, 0.2058, 0.8509], ["O", 0.8178, 0.0345, 0.7953], ["La", 0.6608, 0.5259, 0.9293], ["La", 0.5601, 0.9142, 0.647], ["O", 0.6803, 0.5761, 0.689], ["O", 0.5659, 0.6783, 0.9266], ["O", 0.0197, 0.7991, 0.6842], ["O", 0.3598, 0.6965, 0.6276], ["O", 0.9557, 0.9586, 0.9605], ["O", 0.133, 0.3622, 0.9014], ["La", 0.5117, 0.352, 0.6647], ["O", 0.2462, 0.9417, 0.8626], ["O", 0.6704, 0.3509, 0.9615], ["O", 0.8583, 0.6638, 0.9612], ["O", 0.2245, 0.2036, 0.8571], ["O", 0.2612, 0.1745, 0.6947], ["O", 0.5565, 0.6718, 0.8605], ["Sn", 0.6772, 0.1523, 0.8723], ["O", 0.3924, 0.8934, 0.6775], ["La", 0.0833, 0.6572, 0.6538], ["O", 0.4541, 0.4169, 0.8205], ["La", 0.5309, 0.6111, 0.7178], ["O", 0.0507, 0.3925, 0.7662], ["O", 0.0761, 0.9568, 0.816], ["La", 0.8167, 0.787, 0.6598], ["O", 0.7449, 0.3385, 0.8967], ["O", 0.7272, 0.3803, 0.8083], ["O", 0.1146, 0.0058, 0.9124], ["O", 0.5914, 0.2054, 0.6932], ["La", 0.315, 0.1401, 0.8179], ["La", 0.3342, 0.5069, 0.9321], ["O", 0.1405, 0.4126, 0.8315], ["La", 0.4857, 0.8959, 0.7191], ["O", 0.7679, 0.6689, 0.8134], ["La", 0.8165, 0.2993, 0.6653], ["O", 0.2067, 0.8658, 0.6291], ["O", 0.8523, 0.1696, 0.9615], ["O", 0.7153, 0.4021, 0.7416], ["O", 0.8396, 0.7511, 0.9057], ["O", 0.0647, 0.7034, 0.9142], ["La", 0.3104, 0.8254, 0.9272], ["O", 0.7883, 0.1273, 0.633], ["La", 0.3337, 0.4562, 0.8616], ["La", 0.0022, 0.8213, 0.8586], ["O", 0.3378, 0.6784, 0.7404], ["O", 0.6183, 0.8376, 0.6882], ["O", 0.4014, 0.977, 0.8061]]}, "definitions": "The barrier for holes is the channel's valence edge less the insulator's, and that for electrons is the insulator's conduction edge less the channel's. By our own rule, the glass's valence edge passes over one filled level for every 20 anions, which in oxides usually puts it 0.2 to 0.7 eV under the highest, and with nitrogen can put it further. Its conduction edge passes over up to as many empty levels that are spread over fewer than ten atoms.", "run_times": ["r²SCAN and HSE06 on the channel's crystal (4 atoms): 11 s on 16 vCPUs (Intel Xeon).", "melt, quench and vibrations of the glass with PET-MAD, 6 runs (92 atoms): 1,355 to 1,589 s each on 4 vCPUs (AMD EPYC).", "r²SCAN relaxation of the glass in the DFT code, 6 runs (92 atoms): 239 to 1,456 s each on 16 vCPUs (Intel Xeon).", "levels of the glass in the DFT code, once with HSE06 and twice with dielectric-dependent PBE0, 6 runs (92 atoms): 382 to 1,175 s each on 16 vCPUs (Intel Xeon).", "melt and quench of the insulator on the channel with PET-MAD, 10 runs (274 atoms): 1,127 to 1,970 s each on 16 vCPUs (AMD EPYC).", "r²SCAN relaxation of the stack in the DFT code, 10 runs (364 atoms): 390 to 1,751 s each on 16 vCPUs (Intel Xeon)."]}